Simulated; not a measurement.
{"formula": "Ca5Bi3F", "space_group": "I4/mcm", "property": "point defect", "of": {"defect": "Bi vacancy", "site": ["Bi", "8h", 0.3429, 0.8429, 0]}, "method": {"name": "HSE06 supercell at one k-point, with the atoms held where r²SCAN+rVV10 left them after a search in PBEsol, and corrected for its size", "program": "VASP 6.6.1, with our DFT code for the band gap and the permittivities, our DFT code for the step to the valence-band top, and pydefect 0.10.1 for the correction", "known_error": "Seven anion vacancies' levels were 0.5 eV from measured ones on average. Any check of this hybrid's levels against measurement, here or in the notes, used r²SCAN's step from the supercell's highest filled level to the valence-band top. None was repeated with the hybrid's own step, which is used here. That step is calculated in our DFT code, and is taken to be the same in VASP."}, "notes": ["A shallow level's depth isn't the hybrid's own, since the model takes its mass and permittivity from the study in r²SCAN.", "The remaining notes are on the crystal's structure and ground state.", "Without spin–orbit coupling, the gap in r²SCAN+rVV10 of a compound of Pb, Bi or Po can be far wider than the real one, as it is in PbTe and Bi₂Te₃.", "With spin–orbit coupling a gap in r²SCAN+rVV10 is usually too narrow, so it needn't be nearer the real one than the gap without."], "caution": "Some of these results are doubtful; see the notes after them.", "values": {"host_band_gap_eV": 0.42, "stable_charges": [2, 1, 0], "further_charges_may_be_stable": true, "transition_levels": [{"charges": "+2/+1", "above_valence_band_eV": 0.03, "below_conduction_band_eV": 0.4}, {"charges": "+1/0", "above_valence_band_eV": 0.42, "below_conduction_band_eV": 0.0, "kind": "shallow donor"}]}, "structure": {"cell": {"a": 8.601, "c": 13.937}, "sites": [["Ca", "4c", 0, 0, 0], ["Ca", "16l", 0.1466, 0.6466, 0.1421], ["Bi", "4a", 0, 0, 0.25], ["Bi", "8h", 0.3429, 0.8429, 0], ["F", "4b", 0, 0.5, 0.25]], "relaxed_in": "r²SCAN+rVV10", "starting_structure": "a guess, made by putting other elements into another crystal's structure, and relaxing or resizing it with learned potentials"}, "ground_state": {"method": "r²SCAN+rVV10", "program": "our DFT code", "energy_above_hull_meV_per_atom": 0, "magnetic_order": "none"}, "notes_on_the_results": {"notes": ["Charges from +3 to +1 were calculated, in a supercell of 72 atoms whose images lie 12.2 Å apart. There, at one mean-value k-point, away from Γ, VASP relaxed seven defect structures with PBEsol, and then, with r²SCAN+rVV10, the best at each charge that the defect held. A relaxation stops, often at its first step in the second functional, once it is predicted to gain under 4 meV more in the first or 8 meV in the second, and that gain is counted. One that runs out of steps may have up to 50 meV left. The size correction (after Kumagai and Oba) uses a static permittivity of 18 to 25 by axis, from our DFT code's perturbation theory with r²SCAN. That functional gives this crystal a direct gap of only 0.48 eV, so the permittivity is a rough one, from a coarse k-mesh that avoids the points of high symmetry. Of two sites it is on the one that is lowest at a charge of +3, by 0.40 eV in PBEsol. Its other charges were started only there, and on another site its levels may differ.", "VASP then ran HSE06 on two of the defect's structures and on the perfect cell, with the atoms held. Those are the states that were stable in r²SCAN or might become so, and the hybrid hasn't tested any other charge. The valence-band top is the perfect cell's highest level, moved by HSE06's own step from its k-point to the true top, and the gap of 0.4 eV is HSE06's by our DFT code. Spin–orbit coupling is left out, and may narrow that gap by up to about 1 eV. The step from the perfect cell's highest filled level to the valence-band top is 0.38 eV, by two HSE06 runs in our DFT code on r²SCAN+rVV10's structures: the perfect supercell at its one k-point, and the crystal's own cell on a k-mesh. Having only one k-point shifts that level, usually downwards through the exact exchange, and counting the step from it cancels that error.", "As the Fermi level rises through the gap, the defect's charge goes from +2 to +1, then 0. (+2/+1) lies 0.03 eV above the valence-band top and 0.40 eV below the conduction-band bottom. (+1/0) is shallow: no supercell had that charge, and a hydrogen-like model with a calculated band mass of 0.18 free-electron masses binds it by under 0.01 eV. No negative state was found to be stable in the gap.", "Counting from the valence-band top, the study from r²SCAN+rVV10's energies, in the same gap, has (+2/+1) at 0.05 eV; (+1/0) shallow, under 0.01 eV from the conduction-band bottom by a hydrogen-like model.", "At a charge of +2, with one unpaired electron and 54% of the atoms' spin on four Ca and three Bi, its 8 nearest Ca (at first 3.10 to 3.28 Å away) move about 0.1 Å outwards. At a charge of +1, its 8 nearest Ca (at first 3.10 to 3.28 Å away) move by under 0.05 Å on average.", "No run was made at a charge of 0, so a deeper state there isn't ruled out. No run was made at a negative charge, since the search stops where PBEsol shows no level of the defect's own for more electrons, so such a state isn't ruled out. That near the valence-band top, and at so high a charge, (+2/+1) may not lie in the gap at all, given the error of the correction for the cell's size."]}, "run_times": {"this_property": ["Our DFT code, r²SCAN single point, 2 runs (18 atoms): 12 s (16 k-points) and 19 s (75 k-points) on 4 vCPUs (AMD EPYC).", "Our DFT code, r²SCAN single point with band energies (18 atoms, 75 k-points, bands at 49 k-points): 19 s on 16 vCPUs (AMD EPYC).", "Our DFT code, r²SCAN single point with band energies (18 atoms, 75 k-points, bands at 3 k-points): 18 s on 4 vCPUs (AMD EPYC).", "Our DFT code, HSE06 single point with band energies (18 atoms, 32 k-points, bands at 1 k-point): 2.6 min on 16 vCPUs (AMD EPYC).", "Our DFT code, r²SCAN single point with band energies (18 atoms, 75 k-points, bands at 4 k-points): 16 s on 4 vCPUs (AMD EPYC).", "Our DFT code, r²SCAN DFPT permittivity and Born charges with their ground state (18 atoms, 16 k-points): 2.9 min on 16 vCPUs (AMD EPYC).", "Our DFT code, r²SCAN DFPT Γ-point phonons with their ground state (18 atoms, 16 k-points): 18 min on 16 vCPUs (AMD EPYC).", "pydefect, finite-size charge corrections, 12 runs: 2 to 3 s each on 4 vCPUs (AMD EPYC), summing to 29 s.", "Our DFT code, HSE06 single point of the perfect supercell for the step to the valence-band top (72 atoms, 1 k-point): 1.8 min on 16 vCPUs (Intel Xeon).", "Our DFT code, HSE06 single point with band edges for the step to the valence-band top (18 atoms, 64 k-points): 2.1 min on 16 vCPUs (Intel Xeon).", "Its runs, timed or not, include those on the perfect crystal, and the semilocal search for the defect's structures."]}}